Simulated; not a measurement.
{"formula": "Cs2LiLa(BO3)2", "space_group": "Pbcm", "property": "Bader charges", "method": {"name": "r²SCAN, with Bader's analysis of the density", "program": "our DFT code", "known_error": "In our tests on over 100 crystals, our DFT code's and VASP's mean charges of an element differed by 0.01 e in the median, and by about 0.3 e at most, in perchlorates, where our DFT code's match a calculation with all the electrons."}, "notes": ["A Bader charge is not an oxidation state: in a salt it's usually smaller, and in an alloy it also counts how the atoms share the space.", "Our own script averages the atoms' charges, and gives any maximum of the density on a bond between two like atoms of a non-metal or metalloid to those atoms.", "The remaining notes are on the crystal's structure and ground state.", "The gap in r²SCAN is typically 20 to 30% too narrow, by our tests."], "values": {"mean_charges_e": {"Cs": 0.86, "Li": 0.9, "La": 2.2, "B": 2.38, "O": -1.59}, "mean_basin_volumes_Å3": {"Cs": 32.5, "Li": 3.0, "La": 18.8, "B": 1.6, "O": 16.9}}, "structure": {"cell": {"a": 7.301, "b": 10.066, "c": 10.416}, "sites": [["Cs", "8e", 0.2253, 0.0763, 0.0533], ["Li", "4d", 0.055, 0.3373, 0.25], ["La", "4d", 0.3561, 0.7253, 0.25], ["B", "4c", 0.8169, 0.25, 0], ["B", "4d", 0.3434, 0.4289, 0.25], ["O", "4c", 0.626, 0.25, 0], ["O", "4d", 0.191, 0.51, 0.25], ["O", "4d", 0.3194, 0.2924, 0.25], ["O", "4d", 0.484, 0.9839, 0.25], ["O", "8e", 0.094, 0.7115, 0.6101]], "relaxed_in": "r²SCAN", "starting_structure": "a measured one from the Crystallography Open Database"}, "ground_state": {"method": "r²SCAN", "program": "our DFT code", "energy_above_hull_meV_per_atom": 0, "magnetic_order": "none"}, "run_times": {"this_property": ["Our DFT code, r²SCAN single point with Bader charges (48 atoms, 54 k-points): 47 s on 16 vCPUs (AMD EPYC)."]}}